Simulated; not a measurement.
{"formula": "BaTiO3", "space_group": "R3m", "property": "point defect", "of": {"defect": "Ni on Ba's site"}, "method": {"name": "HSE06 supercell at one k-point, with the atoms relaxed from where r²SCAN left them after a search in PBEsol, and corrected for its size, with r²SCAN's changes of energy in a larger supercell of 130 atoms", "program": "VASP 6.6.1, with our DFT code for the band gap and the permittivities, and pydefect 0.10.1 for the correction", "known_error": "Twelve levels of V to Ni in five semiconductors, none an oxide or halide, lay 0.2 eV too near the valence band on average and up to 0.75; those tests had no larger supercell and no relaxation in the hybrid. This method failed a later check on 3d metals on a host atom's site, though it would have passed without the cases in Ge. It missed 10 of 29 measured levels, and we allowed at most a fifth. With each missed one put at a band edge, it was off by 22% of the gap on average, and a guess of mid-gap by 22%. That leaves out 16 more, which it hadn't settled or hadn't been run for. Of the 14 in hosts other than Ge it missed 1, and was off by 9%, against that guess's 22%."}, "notes": ["Charges from +2 to −2 were calculated, in a supercell of 60 atoms whose images lie 9.8 Å apart. There, at one mean-value k-point, away from Γ, VASP relaxed 43 defect structures with PBEsol, and then, with r²SCAN, the best at each charge that the defect held. A relaxation stops, often at its first step in the second functional, once it is predicted to gain under 4 meV more in the first or 8 meV in the second, and that gain is counted. One that runs out of steps may have up to 50 meV left. The size correction (after Kumagai and Oba) uses a static permittivity of 24 to 46 by axis.", "An electron that might trap itself beside it wasn't sought. Only the nearest neighbours are listed, so longer bonds may be left out.", "In such a compound of Ti, HSE06's gap may be too wide as well as too narrow, and the levels' depths err with it.", "The remaining notes are on the crystal's structure and ground state.", "The gap in r²SCAN is typically 20 to 30% too narrow, by our tests."], "caution": "Some of these results are doubtful; see the notes after them.", "structure": {"cell": {"a": 5.68, "c": 6.994}, "sites": [["Ba", "3a", 0, 0, 0], ["Ti", "3a", 0, 0, 0.4865], ["O", "9b", 0.1635, 0.8365, 0.3496]], "relaxed_in": "r²SCAN", "starting_structure": "a measured one from the Crystallography Open Database"}, "values": {"host_band_gap_eV": 4.2, "stable_charges": [2, 1, 0, -1], "transition_levels": [{"charges": "+2/+1", "above_valence_band_eV": 0.24, "below_conduction_band_eV": 3.97}, {"charges": "+1/0", "above_valence_band_eV": 1.5, "below_conduction_band_eV": 2.7}, {"charges": "0/-1", "above_valence_band_eV": 3.23, "below_conduction_band_eV": 0.97}], "capture_of_a_carrier": {"charge_before": 1, "captures": "electron", "zero_phonon_line_eV": 2.7, "relaxation_energy_eV": 1.49, "mean_phonon_energy_meV": 70, "huang_rhys_factor": 21.3, "classical_barrier_to_nonradiative_capture_eV": 0.25, "emission_peak_if_radiative_eV": 1.22, "emission_width_at_300_K_eV": 0.81}}, "ground_state": {"method": "r²SCAN", "program": "our DFT code", "energy_above_hull_meV_per_atom": 0, "magnetic_order": "none"}, "notes_on_the_results": {"notes": ["VASP then relaxed the perfect cell and five of the defect's structures in HSE06, on the same lattice. The perfect cell's atoms moved by up to 0.03 Å, which gained 0.14 eV, and the defect's structures were given the same moves beforehand. The valence-band top is the perfect cell's highest level, moved by r²SCAN's step from its k-point to the true top. The gap of 4.20 eV is HSE06's by our DFT code on r²SCAN's structure, plus the 0.24 eV by which relaxing widened it at the cell's k-point.", "With r²SCAN, VASP also relaxed the states that are stable or nearly so in a larger supercell, of 130 atoms whose images lie 12.7 Å apart, and corrected them likewise. That changed their energies by −0.05 eV at +2, −0.03 eV at +1, +0.02 eV at 0, +0.01 eV at −1 and +0.12 eV at −2. HSE06 wasn't run in that cell, and its energies at those charges are given the same changes.", "As the Fermi level rises through the gap, the defect's charge goes from +2 to +1, then 0, then −1. (+2/+1) lies 0.24 eV above the valence-band top and 3.97 eV below the conduction-band bottom. (+1/0) lies 1.50 eV above the valence-band top and 2.70 eV below the conduction-band bottom. (0/−1) lies 3.23 eV above the valence-band top and 0.97 eV below the conduction-band bottom.", "Counting from the valence-band top, the study from r²SCAN's energies, in HSE06's gap of 3.96 eV on r²SCAN's structure, has (+2/+1) at 0.76 eV; (+1/0) at 1.86 eV; (0/−1) at 3.04 eV.", "At a charge of 0, with two unpaired electrons and 85% of the atoms' spin on one Ni, it has 4 O at 1.95 to 2.09 Å, where Ba had 12 O at 2.76 to 2.94 Å (of which 8 O are now 3.17 to 3.90 Å away), and lies 1.2 Å off the site. At a charge of −1, with one unpaired electron and 87% of the atoms' spin on one Ni, it has 4 O at 2.08 Å, where Ba had 12 O at 2.76 to 2.94 Å (of which 8 O are now 3.23 to 4.05 Å away), and lies 1.4 Å off the site. At a charge of +1, with one unpaired electron and 80% of the atoms' spin on one Ni, it has 4 O at 1.80 to 1.88 Å, where Ba had 12 O at 2.76 to 2.94 Å (of which 8 O are now 3.31 to 4.10 Å away), and lies 1.4 Å off the site. At a charge of +2, with two unpaired electrons and 52% of the atoms' spin on one Ni, it has 4 O at 1.79 Å, where Ba had 12 O at 2.76 to 2.94 Å (of which 8 O are now 3.29 to 4.08 Å away), and lies 1.4 Å off the site.", "The defect's own relaxation in HSE06 gained 0.10 eV at +2, 0.05 eV at +1, 0.02 eV at 0, 0.03 eV at −1 and 0.09 eV at −2.", "At a charge of +1 the defect can capture an electron from the conduction-band bottom, which frees 2.70 eV. The atoms then move, by 2.7 amu^½ Å in mass-weighted distance, and give 1.49 eV to phonons, so the emission peaks at 1.22 eV. Of that relaxation, 0.35 eV is the correction for the cell's size, mostly for the ions' polarisation beyond it. The motion and its forces are only those within the cell. By the forces that set off that motion, the phonons' mean energy is 70 meV, and so the Huang–Rhys factor is 21. That makes the band 0.76 eV wide at half its height in the cold, and 0.81 eV at 300 K. The two states' parabolas cross 0.25 eV up, which is the classical barrier to capture without light. Any error in HSE06's gap passes into these energies. Stiff modes rule the phonons' mean energy, so the Huang–Rhys factor is a lower bound. This isn't the light of a transition within Ni's own d or f shells, which wasn't calculated. In our one test, HSE06 put the emission of C in GaN 0.6 eV too low.", "Where Ni has a partly filled d or f shell, its levels are less sure, since its starting structures and spins come from semilocal functionals, and a hybrid too can misplace such a shell. That near the valence-band top, and at so high a charge, (+2/+1) may not lie in the gap at all, given the error of the correction for the cell's size.", "In r²SCAN another spin lay about as low at a charge of 0. The hybrid may not have been run with that spin, so such a charge may be more stable than it seems here.", "The functionals r²SCAN, HSE06 and DD-RSH-CAM agree that this defect can turn positive (a donor level) or negative (an acceptor level), and that it is stable at a charge of +2, +1, 0 and −1. A level counts here however deep it is, and needn't dope the crystal. Of the levels that can be compared, (+1/0) differs most: r²SCAN, HSE06 and DD-RSH-CAM put it 47%, 36% and 22% of the way up their gaps, and differ by 25% of the gap. These results aren't independent: each hybrid starts from r²SCAN's structures and spins and tries no other charge, and r²SCAN takes HSE06's band edges."]}, "run_times": {"this_property": ["Our DFT code, r²SCAN single point, 2 runs (5 atoms): 6 s (128 k-points) and 8 s (9×9×9 k-mesh) on 4 vCPUs (AMD EPYC).", "Our DFT code, HSE06 single point with band energies (5 atoms, 128 k-points, bands at 2 k-points): 14 s on 16 vCPUs (AMD EPYC).", "Our DFT code, r²SCAN single point with band energies (5 atoms, 250 k-points, bands at 4 k-points): 6 s on 4 vCPUs (AMD EPYC).", "Our DFT code, r²SCAN DFPT Γ-point phonons, permittivity and Born charges with their ground state (5 atoms, 128 k-points, further k-points of its own for the field's response): 19 s on 4 vCPUs (AMD EPYC).", "pydefect, finite-size charge corrections, 51 runs: 1 to 4 s each on 4 vCPUs (AMD EPYC), summing to 1.9 min.", "Its runs, timed or not, include those on the perfect crystal, and the semilocal search for the defect's structures."]}}